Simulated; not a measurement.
{"step": "NH3* → NH2* + H*", "covered_by": "hfac*, 3 in the cell, or 1.9 a nm²", "abbreviations": {"hfac": "hexafluoroacetylacetonate, C5HO2F6"}, "face": "Ir(111)", "about": "Part of a network of reactions for the thermal atomic layer deposition of Ir on itself. The slab was cut from the crystal at rev-vdW-DF2's lattice (a = 3.859 Å), and is 11.1 Å thick, with its lowest 67% of atoms held. In rev-vdW-DF2's tests of this slab with Cl, CO and an adatom, a finer k-mesh than the energies' moved an energy of adsorption by up to 0.02 eV (1.0%), a wider cell (where the site was the same) by 0.05 eV (2.3%), and more held layers by 0.06 eV (2.9%), where the percentages are of those energies' mean size.", "method": "Plane-wave PAW DFT in our DFT code. rev-vdW-DF2 made the structures and vibrations, from starts that learned potentials proposed, and r²SCAN+rVV10, optB88-vdW and RPBE are single points on those structures. optB88-vdW is close kin to rev-vdW-DF2, so their agreement shows little. RPBE has no dispersion, so it binds large fragments too weakly, to the slab and to each other. A star marks what is adsorbed. Energies are electronic, with no zero-point energy unless they say so. PET-MAD ran with D3 dispersion. The slab is Ir150, with its lowest 100 atoms held, in a cell of 1.61 nm² by 30 Å, with a dipole correction. Its k-mesh is 2×2 shifted for structures and 3×3 shifted for energies, which are extrapolated from a Gaussian smearing of 0.2 eV. Each energy had a search for lower electronic states. rev-vdW-DF2's also tested for a magnet, and the other methods have spin only where it found one. In a bond or a structure the slab's atoms are marked (s) and the layer's (l), and z is from the slab's highest atom under the layer alone. Atoms count as bonded within 1.22 times the sum of their covalent radii plus 0.1 Å, and hollows of different stacking aren't told apart. Wavenumbers are with the slab held still, so by the reduced mass the stretch of a bond to one of its atoms is too low, by up to about half where that atom is much the lighter. The layer is held still too, so the stretch of a heavy atom's bond to one of its light atoms can be several times too low. The layer's copies are spectators, and whatever the equation names is added to them. Every structure has that same count, which stay whole on the slab but are arranged anew, and its energy is taken against the layer alone, as its own search arranged it, which needn't be the lowest way. What is added can squeeze the spectators into the rest of a small cell, which can cost more than on a wide face at this coverage. Only a metal atom that is added, bare or in a complex, may bond to spectators, and not if one of its ligands is their like. Any other bond to one counts as another species, and so as another step. Whether such a layer would form, or last at a process's temperature, isn't tested here. Each reactant and product is at its lowest found, in a cell of its own with the whole layer.", "the_layer_alone_in_rev-vdW-DF2": {"copies_by_their_bonds": {"C to 1 Ir (×2); O to 1 Ir (×2)": 3}}, "search": "The learned potential PET-MAD began 18 scans and 40 guesses with the bonds half made, tried tops in 64 further arrangements of the spectators, and refined the lowest. DFT tried 3 of its lowest paths, and a lower one may exist. Moves between sites, of the spectators too, are taken to be faster than the step.", "known_errors": ["Against 15 barriers of small molecules on Ru, Rh, Ir and NiAl, derived from measurements (three are those of functionals that match molecular beams, one of them RPBE), the mean absolute error was 0.41 eV (46% of the mean size) in rev-vdW-DF2, 0.50 (55%) in r²SCAN+rVV10, 0.35 (39%) in optB88-vdW and 0.16 (18%) in RPBE. On average rev-vdW-DF2 put the 7 from the gas 0.56 eV (77%) too low, the 5 splittings on the surface 0.29 eV (31%) too low and the 3 recombinations 0.28 eV (22%) too high. In rev-vdW-DF2, 29 differences between them of over 0.2 eV (0.87 on average) were 58% off, and 86% had the right sign. So rev-vdW-DF2 missed our pass mark (0.2 eV and 25%, with differences under 50% off and 85% right in sign). RPBE met it. Trends between faces are barely tested. No measured case had a halogen, a precursor or a large ligand, or was on Mo or a silicide.", "That check is of clean faces. Among spectators only two values were checked, water's binding among O on Ru and CO's barrier to burning among O on Rh (with 0.44 of a layer, against the measured 0.5), and the mean absolute error was 0.18 eV (20% of the mean size) in rev-vdW-DF2, 0.33 (37%) in r²SCAN+rVV10, 0.18 (21%) in optB88-vdW and 0.27 (30%) in RPBE. These are too few for a pass.", "A lower arrangement may exist. A fragment that is no step's reactant has seldom had such a start.", "Of 161 random states and tops on covered faces, a search twice as long from another seed found one lower by over 0.1 eV for 29 (18%), by 1.12 eV at most, and only a higher one for 25. It found one for 1 of the 2 that had none.", "In 14 random cases with no spin in the narrower cells, VASP's r²SCAN+rVV10 gave the saddles' heights over their two ends within 0.008 eV of this program's on average (1.0% of their mean size), and 0.04 eV at worst."], "outcome": "The top is a saddle that was converged on DFT's forces, with a negative curvature along its mode. DFT relaxations from its two sides gave the structures before and after it. Those could stop at 0.05 eV/Å, so either may be a shelf and no true minimum.", "top_above_the_reactants_eV": {"covered": {"rev-vdW-DF2": 1.59, "r²SCAN+rVV10": 1.7, "optB88-vdW": 1.61, "RPBE": 1.63, "range": "0.11 eV, 7% of their mean size (0.11 eV without RPBE)"}, "clean": {"rev-vdW-DF2": 1.32, "r²SCAN+rVV10": 1.41, "optB88-vdW": 1.33, "RPBE": 1.38}}, "top_above_the_free_molecule_eV": {"covered": {"rev-vdW-DF2": 0.09, "r²SCAN+rVV10": -0.02, "optB88-vdW": 0.09, "RPBE": 0.87, "range": "0.89 eV, 333% of their mean size (0.11 eV without RPBE)", "signs": "too near zero to tell"}, "clean": {"rev-vdW-DF2": 0.01, "r²SCAN+rVV10": -0.07, "optB88-vdW": 0.05, "RPBE": 0.64}}, "top_above_the_products_eV": {"covered": {"rev-vdW-DF2": 1.16, "r²SCAN+rVV10": 1.38, "optB88-vdW": 1.08, "RPBE": 0.77, "range": "0.61 eV, 56% of their mean size (0.30 eV without RPBE)"}, "clean": {"rev-vdW-DF2": 1.02, "r²SCAN+rVV10": 1.16, "optB88-vdW": 1.0, "RPBE": 0.94}}, "reaction_energy_eV": {"covered": {"rev-vdW-DF2": 0.43, "r²SCAN+rVV10": 0.32, "optB88-vdW": 0.53, "RPBE": 0.85, "range": "0.53 eV, 100% of their mean size (0.21 eV without RPBE)", "signs": "agree"}, "clean": {"rev-vdW-DF2": 0.3, "r²SCAN+rVV10": 0.25, "optB88-vdW": 0.33, "RPBE": 0.44}}, "rise_of_the_top_from_the_clean_face_eV": {"rev-vdW-DF2": 0.08, "r²SCAN+rVV10": 0.05, "optB88-vdW": 0.03, "RPBE": 0.23, "range": "0.20 eV, of values near zero (0.05 eV without RPBE)", "signs": "too near zero to tell"}, "rates": {"about": "By transition-state theory, at kT/h over the highest in free energy of the top and the two sides, with no tunnelling, diffusion or count of equivalent paths. Where two fragments meet, a constant is per site, and is to be multiplied by both coverages. The adsorbate's atoms vibrate harmonically on a rigid slab, with imaginary modes and those under 50 cm⁻¹ raised to that, which understates the entropy of what is loosely bound. They leave out the layer's own vibrations and the entropy of its arrangements.", "°C": [200, 300, 400], "forward": {"rev-vdW-DF2_zero_point_change_to_the_top_eV": -0.25, "rev-vdW-DF2_prefactor_over_the_top_at_300_°C_per_s": "7.1e+12", "log10_rate_constant_per_s": {"rev-vdW-DF2": [-1.5, 1.1, 2.9], "r²SCAN+rVV10": [-2.6, 0.1, 2.1], "optB88-vdW": [-1.7, 0.9, 2.7], "RPBE": [-1.9, 0.7, 2.6], "range": [1.1, 1.0, 0.8], "range_without_RPBE": [1.1, 1.0, 0.8]}}, "backward": {"rev-vdW-DF2_zero_point_change_to_the_top_eV": -0.12, "rev-vdW-DF2_prefactor_over_the_top_at_300_°C_per_s": "2.1e+13", "log10_rate_constant_per_s": {"rev-vdW-DF2": [2.2, 4.2, 5.6], "r²SCAN+rVV10": [-0.2, 2.3, 4.0], "optB88-vdW": [3.0, 4.9, 6.2], "RPBE": [6.3, 7.6, 8.5], "range": [6.5, 5.3, 4.5], "range_without_RPBE": [3.2, 2.6, 2.2]}}, "from_the_gas": {"about": "Of an ideal gas that is trapped at every collision, and then either leaves or takes this step, on 15 sites a nm². It assumes a free way to where the path begins, which may be a ready hole in the layer, so the real chance may be orders of magnitude lower.", "collisions_per_site_and_s_at_10_Pa": [20000.0, 18000.0, 16000.0], "log10_chance_per_collision_if_the_way_in_is_free": {"rev-vdW-DF2": [-3.2, -3.1, -3.1], "r²SCAN+rVV10": [-2.0, -2.2, -2.3], "optB88-vdW": [-3.2, -3.1, -3.0], "RPBE": [-11.5, -10.0, -8.9], "range": [9.5, 7.8, 6.6], "range_without_RPBE": [1.2, 0.9, 0.8]}}}, "in_rev-vdW-DF2": {"apart": {"NH3*": "N to 1 Ir", "H*": "H to 1 Ir", "NH2*": "N to 2 Ir"}, "along_the_path": {"before": {"eV_against_the_top_on_the_structures_mesh": -1.58, "parting_N1–H4_Å": 1.03, "bonded": "N to 1 Ir"}, "top": {"eV_against_the_top_on_the_structures_mesh": 0.0, "parting_N1–H4_Å": 1.67, "bonded": "N to 1 Ir; H to 1 Ir"}, "after": {"eV_against_the_top_on_the_structures_mesh": -1.07, "parting_N1–H4_Å": 4.0, "bonded": "N to 2 Ir; H to 1 Ir"}}, "at_the_top": {"bonds_to_the_slab_Å": {"N1–Ir(s)": [2.01], "H4–Ir(s)": [1.71]}, "own_bonds_Å": {"N1–H2": 1.02, "N1–H3": 1.03}, "bader_charge_e": -0.01, "bader_charges_e": {"N1": -0.95, "H2": 0.39, "H3": 0.41, "H4": 0.13}, "work_function_eV": {"the_layer_alone": 6.14, "with_it": 5.91}, "wavenumbers_cm-1": "888i 172 264 354 517 634 696 831 1252 1463 3308 3442", "to_the_nearest_spectators_Å": ["H3–O(l) 2.19", "H2–O(l) 2.66", "H4–F(l) 2.90"], "structure_Å": "N1 0.00 0.00 1.95; H2 -0.26 0.84 2.48; H3 -0.25 -0.87 2.44; H4 1.60 0.02 1.47; Ir(s) -0.32 0.02 -0.03; Ir(s) 2.40 0.00 -0.04; O(l) -1.25 -2.73 1.87; O(l) -2.05 2.71 1.86; F(l) 3.77 1.07 3.07"}}, "notes": ["Some of the clean face's values are from a cell of another width."], "doubts": ["The barrier to getting through the layer from the gas has no estimate here, and may be what limits this step."], "run_times": ["a search for a fragment's layers with the learned potential PET-MAD (234 atoms): 5,997 s on 16 vCPUs (AMD EPYC).", "anneals by molecular dynamics, and relaxations with a learned potential, and not DFT (192 atoms): 169 s on one shared H100.", "relaxations with a learned potential, and not DFT (192 atoms): 3 s on one shared H100.", "rev-vdW-DF2 relaxation of a slab in our DFT code, 4 runs (192 atoms): 476 to 725 s each on 16 vCPUs (AMD EPYC).", "a run of our DFT code that needed more memory, 3 runs (192 to 196 atoms): 393 to 481 s each on 16 vCPUs (AMD EPYC).", "a run of our DFT code that needed more memory (192 atoms): 1,212 s on 32 vCPUs (AMD EPYC).", "rev-vdW-DF2 single point on a slab in our DFT code, with a search for lower electronic states (192 atoms): 1,584 s on 60 vCPUs (Intel Xeon).", "a search for a fragment's poses with the learned potential PET-MAD (154 atoms): 183 s on 16 vCPUs (AMD EPYC).", "a search for a step's saddles with the learned potential PET-MAD, 2 runs (154 to 196 atoms): 2,668 to 3,356 s each on 16 vCPUs (AMD EPYC, Intel Xeon).", "a search for a fragment's poses among spectators with the learned potential PET-MAD (196 atoms): 795 s on 16 vCPUs (AMD EPYC).", "rev-vdW-DF2 search for a saddle and its ends in our DFT code, with the learned potential PET-MAD choosing the steps (196 atoms): 4,717 s on 16 vCPUs (Intel Xeon).", "rev-vdW-DF2 single point on a slab in our DFT code, with a search for lower electronic states, 2 runs (192 to 196 atoms): 1,074 to 1,171 s each on 32 vCPUs (AMD EPYC).", "r²SCAN+rVV10 single point on a slab in our DFT code, with a search for lower electronic states, 2 runs (192 to 196 atoms): 1,039 to 1,202 s each on 16 vCPUs (AMD EPYC, Intel Xeon).", "optB88-vdW single point on a slab in our DFT code, with a search for lower electronic states, 2 runs (192 to 196 atoms): 357 to 377 s each on 16 vCPUs (AMD EPYC, Intel Xeon).", "RPBE single point on a slab in our DFT code, with a search for lower electronic states, 2 runs (192 to 196 atoms): 178 to 304 s each on 16 vCPUs (AMD EPYC).", "rev-vdW-DF2 single point on a slab in our DFT code, with a search for lower electronic states (192 atoms): 203 s on 16 vCPUs (AMD EPYC).", "rev-vdW-DF2 force constants of an adsorbate by finite differences in our DFT code (196 atoms): 1,297 s on 16 vCPUs (AMD EPYC)."]}